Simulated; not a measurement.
{"formula": "Cd4TeSeS2", "space_group": "I-42m", "property": "large polarons", "method": {"name": "r²SCAN+rVV10, by Fröhlich's model and Feynman's solution of it, from the band masses, the Born charges and the vibrations at Γ, with the response to a field in r²SCAN", "program": "dft", "known_error": "In our tests on six simple semiconductors and halides, the electrons' coupling lay within 20% of the value that follows from measurements in five (listed by Devreese, arXiv:cond-mat/0004497) and was half of it in CuCl (whose measured phonon we took from memory), and holes, edges of d or f bands and compounds of Pb, Bi or Po weren't tested."}, "notes": ["Spin–orbit coupling is left out. Where an edge is made of the levels of Te or Se, other than s levels, it can change that carrier's mass severalfold, and the other values change with the mass.", "Masses are in electron masses, at the polar phonons' energy from each band edge, and α is the Fröhlich coupling. The model leaves out short-range forces, which can trap a carrier whatever its α.", "The remaining notes are on the crystal's structure and ground state.", "Without spin–orbit coupling, a narrow gap in r²SCAN+rVV10 of a compound of Sb, Te, Hg or Tl can be too wide as well as too narrow.", "With spin–orbit coupling a gap in r²SCAN+rVV10 is usually too narrow, so it needn't be nearer the real one than the gap without."], "caution": "Some of these results are doubtful; see the notes after them.", "values": {"electron_frohlich_coupling": 0.407, "electron_polaron_binding_meV": 12, "electron_polaron_mass_m_e": 0.13, "hole_frohlich_coupling": 0.94, "hole_polaron_binding_meV": 28, "hole_polaron_mass_m_e": 0.75, "mean_longitudinal_polar_phonon_meV": 30}, "structure": {"cell": {"a": 6.09, "c": 12.104}, "sites": [["Cd", "8i", 0.2392, 0.2392, 0.3644], ["Te", "2a", 0, 0, 0], ["Se", "2b", 0, 0, 0.5], ["S", "4d", 0, 0.5, 0.25]], "relaxed_in": "r²SCAN+rVV10", "starting_structure": "a calculated one from the Alexandria database"}, "ground_state": {"method": "r²SCAN+rVV10", "program": "dft", "energy_above_hull_meV_per_atom": 24, "magnetic_order": "none"}, "notes_on_the_results": {"notes": ["ε∞ is 6.34 and ε₀ is 9.81, and 1/ε∞ − 1/ε₀, as a mean over directions, is 0.0557. The longitudinal polar modes that screen most lie between 20 and 34 meV.", "Electrons, at Γ: the conductivity mass is 0.12, and α uses ⟨√m⟩² = 0.12. Summed over the polar modes, α is 0.41, and with a mean phonon of 30 meV the length √(ħ/2mω) is 33.3 Å. The polaron is bound by 12.2 meV, and its mass is 0.13.", "Holes, at Γ: the conductivity mass is 0.61, and α uses ⟨√m⟩² = 0.62, over 2 bands. Summed over the polar modes, α is 0.94, and with a mean phonon of 30 meV the length √(ħ/2mω) is 14.4 Å. The polaron is bound by 28.3 meV, and its mass is 0.75. With the band's anisotropy, the coupling adds to the polaron's mass, to first order, as α = 1.13 would in a round band. By direction and band, the masses run from about 0.10 to 4.1 or more, so one mass stands for them only roughly. The band is no ellipsoid, and by a rough estimate its warping could change the polaron's mass by a tenth to a fifth.", "Each band within 0.12 eV of an edge is calculated out to 0.4 Å⁻¹ from it, and interpolated smoothly between the calculated directions. The conductivity mass is from the carriers' mean squared speed in those bands, by Boltzmann's weights. Their kT is set to two fifths of the phonons' energy, so that a parabolic band's current would be carried at that energy.", "For the coupling and the range of masses, a band is taken as a parabola in each direction, which understates α and the polaron's mass where it flattens further out. Where it doesn't reach the phonons' energy, the parabola is fitted where it comes nearest to that, and is rough. In the coupling, a split-off band counts by its Boltzmann factor at 300 K, or is left out if it's over 0.04 eV away and flat in some direction. A polaron's mass is the conductivity mass times the factor that Feynman's whole solution gives for the ellipsoid that best fits its band.", "With so narrow a calculated gap, ε∞ and a light band's mass can be far off, and the polarons' values with them."]}, "run_times": {"this_property": ["r²SCAN+rVV10 finite-difference Γ-point phonons with their ground state (8 atoms, 5×5×5 k-mesh): 68 s on 16 vCPUs (AMD EPYC).", "r²SCAN DFPT permittivity and Born charges with their ground state (8 atoms, 5×5×5 k-mesh, 8×8×8 k-mesh for the density and further k-points of its own for the field's response): 65 s on 16 vCPUs (AMD EPYC).", "r²SCAN+rVV10 single point with band energies, 2 runs (8 atoms, 75 k-points): 21 s (bands at 49 k-points) and 56 s (bands at 169 k-points) on 4 vCPUs.", "Together these used 41 vCPU-minutes."]}}